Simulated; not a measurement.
{"material": "amorphous Ta₅₀Bi₄₅Ge₅ oxide", "nominal_atomic_percent": {"Bi": 14.88, "Ge": 1.65, "O": 66.94, "Ta": 16.53}, "how_its_cells_were_made": "The learned potential PET-MAD-S 1.6 cooled 6 melts of about 102 atoms (starting temperature 4000 to 4400 K) at 88 to 98 K/ps, with its pressure corrected to DFT's, to 45% of their starting temperature, and then to 300 K in a few ps. VASP, in r²SCAN+rVV10 without spin, then relaxed each glass's atoms and volume at 0 K. Springs kept the hot anions from pairing. So fast a quench leaves more disorder than a real glass has, and the composition may really crystallise or unmix.", "cell": "Number 3 of 6. One cell's values scatter about the glass's.", "atoms_in_the_cell": {"Bi": 15, "Ge": 2, "O": 69, "Ta": 17}, "structure": {"method": "A learned potential's quench, last relaxed in r²SCAN+rVV10 by our DFT code.", "cubic_cell_side_angstrom": 11.636, "positions_angstrom": {"Bi": [[4.0, 7.11, 5.75], [9.45, 11.41, 6.42], [3.03, 4.59, 3.24], [6.96, 1.01, 3.36], [0.48, 6.04, 5.83], [10.48, 8.79, 2.65], [8.84, 3.88, 6.44], [5.88, 2.99, 0.11], [1.61, 10.84, 0.39], [0.63, 6.6, 10.79], [11.33, 2.7, 0.08], [6.21, 5.13, 8.87], [3.26, 0.84, 6.36], [0.3, 0.41, 3.43], [3.73, 8.13, 9.0]], "Ge": [[8.78, 11.34, 0.63], [6.66, 1.52, 7.76]], "O": [[0.91, 0.89, 10.95], [3.81, 2.78, 0.15], [6.39, 7.44, 2.58], [10.41, 4.46, 7.89], [3.01, 1.45, 4.34], [11.1, 7.71, 5.03], [6.45, 2.72, 2.15], [10.83, 10.26, 4.3], [6.45, 0.84, 9.36], [10.3, 8.35, 10.43], [2.45, 5.07, 1.19], [5.71, 9.11, 4.45], [7.28, 3.1, 4.5], [1.18, 3.93, 10.64], [4.08, 7.58, 0.87], [7.86, 6.17, 7.93], [1.32, 8.05, 0.64], [10.97, 5.02, 1.28], [7.17, 5.02, 1.18], [4.82, 10.12, 10.17], [10.56, 2.35, 6.32], [2.04, 7.95, 5.73], [6.96, 8.2, 6.28], [7.28, 5.88, 4.54], [0.45, 0.96, 8.0], [3.34, 9.72, 2.42], [6.77, 7.42, 11.62], [4.42, 11.05, 5.04], [0.6, 7.57, 8.79], [3.21, 6.74, 3.34], [0.86, 5.38, 3.73], [1.79, 10.76, 4.58], [10.3, 4.83, 5.0], [9.91, 0.4, 11.14], [3.79, 4.12, 9.22], [2.69, 6.27, 10.4], [8.89, 6.12, 10.71], [4.99, 5.05, 11.52], [2.14, 0.52, 2.08], [1.5, 3.78, 7.46], [5.22, 5.18, 7.02], [7.17, 11.24, 11.58], [5.1, 0.34, 2.44], [8.7, 0.55, 2.15], [11.41, 2.77, 2.94], [9.87, 10.92, 8.58], [3.15, 6.52, 7.68], [2.91, 5.16, 5.53], [5.24, 5.09, 2.73], [0.44, 10.26, 9.8], [8.27, 1.38, 7.08], [5.5, 0.52, 6.84], [8.65, 8.65, 3.83], [5.75, 7.43, 8.88], [0.15, 9.67, 6.99], [10.78, 2.34, 9.6], [9.4, 8.4, 7.81], [9.02, 9.6, 0.91], [6.8, 3.23, 7.95], [11.53, 10.81, 1.67], [1.13, 8.55, 3.26], [8.95, 4.51, 2.73], [4.0, 2.77, 6.67], [9.21, 3.42, 11.58], [4.41, 9.13, 7.05], [9.21, 7.07, 1.39], [7.57, 10.8, 5.57], [7.76, 9.01, 9.93], [6.76, 10.04, 7.98]], "Ta": [[11.19, 0.34, 9.56], [2.97, 4.42, 11.1], [8.67, 7.97, 11.41], [6.5, 10.62, 9.88], [5.58, 6.53, 1.09], [9.05, 5.1, 0.68], [7.03, 4.46, 3.24], [0.73, 9.22, 5.2], [7.12, 7.82, 4.25], [5.84, 10.14, 6.13], [3.55, 11.49, 3.31], [10.91, 4.47, 3.19], [11.51, 2.93, 7.85], [2.56, 8.03, 2.12], [11.03, 8.98, 8.68], [3.45, 4.4, 7.35], [7.53, 8.01, 8.08]]}}, "density": {"method": "The volume that VASP's r²SCAN+rVV10 gave after the learned potential's quench.", "known_error": "It was 4% from the measured density (root mean square) in 45 oxide glasses and dense films.", "g_per_cm3": 7.86}, "thermal_conductivity": {"method": "Calculated by the harmonic theory of Allen and Feldman, in r²SCAN+rVV10 without spin, by our plane-wave PAW DFT code. That relaxed the cell's atoms again at its volume, to 0.003 eV/Å, and found its force constants by perturbation theory, at 500 eV and Γ. They were interpolated to 4×4×4 wavevectors, with the long-ranged forces of the Born charges. A mode's diffusivity sums its couplings to the others by the heat flux, and we gave that sum's delta function a Gaussian's standard deviation of 0.93 meV, which is four spacings of the lower half of the modes. The modes have Bose–Einstein statistics, and the structure is frozen at every temperature. Anharmonicity, the long free paths of sound waves, any electrons' heat and a film's interfaces are left out.", "known_error": "It usually reads low, and it failed its check on films. For about 55 bulk oxide glasses at room temperature, it gave a median 0.8 of the measured value, and 0.65 to 1.1 for eight in ten. About a quarter of those were measured as diffusivities, which we multiplied by our own heat capacities. For 19 oxide and nitride films the median was 0.8 too, but that range was 0.5 to 1.6, and it predicted the changes between one laboratory's films no better than assuming none. In–Zn and In–Ga–Zn oxides read 0.45 to 0.75, and no oxide of Hf or Zr could be checked. Other temperatures are nearly unchecked, and the cold values can be much lower still, as Si₃N₄'s was at 100 K.", "cautions": ["Some of these results are doubtful; see the notes after them."], "at_300_k_w_per_m_k": 0.539, "along_x_y_and_z_at_300_k_w_per_m_k": [0.546, 0.515, 0.557], "by_temperature_w_per_m_k": {"100 K": 0.283, "150 K": 0.378, "200 K": 0.449, "250 K": 0.501, "300 K": 0.539, "400 K": 0.588, "500 K": 0.615, "600 K": 0.632}, "notes_on_the_results": {"cautions": ["In this cell, some interpolated modes away from Γ are imaginary, and are left out."]}}, "dielectric_response": {"method": "Perturbation theory in r²SCAN+rVV10 by our DFT code, on a shifted 2×2×2 mesh, with the ions' part from the harmonic modes at Γ. One soft mode can dominate that part in a cell.", "known_error": "These weren't themselves checked against measurements. In 356 oxide cells both constants were a median 2% above those of a method in VASP, whose static constant erred by about 25% against measured oxides. That one was 1.6 to 1.8 times too high for five of nine films with much La or Zr, and only 0.4 to 0.6 of the four highest measured constants, those of Nb₂O₅, SrTa₂O₆, LaLuO₃ and a bismuth borate.", "electronic_dielectric_constant": 4.52, "static_dielectric_constant": 22.8, "mean_born_charges_e": {"Bi": 4.19, "Ge": 3.93, "O": -2.51, "Ta": 6.03}}, "run_times": ["r²SCAN+rVV10 relaxation, perturbation theory with a field and Allen–Feldman sums in our DFT code (103 atoms): 711 s on 16 vCPUs (AMD EPYC)."]}